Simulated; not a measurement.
{"formula": "Hf4CoAu", "space_group": "P4/mmm", "property": "magnetocrystalline anisotropy and orbital moments", "method": {"name": "r²SCAN with spin–orbit coupling, in the projected form, by second variation, summed by tetrahedra", "program": "dft", "known_error": "On 20 ferromagnetic metals in our tests, given their measured structures and orders, it had the measured easy direction for 16 and the anisotropy constant within a factor of two for 10, but another order can reverse its sign. r²SCAN has no unique form for spins that can tilt. On 60 random magnets with small cells, in the DFT code but with smearing, older PAW data and coarser k-meshes, the spin–orbit part in its multicollinear form, which we trust less, differed from the projected form's by a median of 21%, and had the other sign for 6. In the projected form, second variation came within 10% of self-consistent runs for 56 of the 58 of those that had both."}, "notes": ["With so heavy an element, second variation can be a third off a self-consistent result.", "The anisotropy is for 0 K, and includes the dipolar energy. We haven't tested the orbital moments against measurements.", "An element's sites are numbered as they come in the structure.", "The remaining notes are on the crystal's structure and ground state.", "r²SCAN puts the magnetic metals Cr, Fe and Co too low in energy beside many of their compounds, so one that has been made can seem unstable, most of all where that element is among its competing phases.", "r²SCAN can give a metal moments that are too large, or that the real one lacks, and can choose the wrong order."], "caution": "The crystal's structure or ground state is in some doubt; see the notes after the results.", "structure": {"cell": {"a": 3.19, "c": 11.225}, "sites": [["Hf", "2g", 0, 0, 0.3281], ["Hf", "2h", 0.5, 0.5, 0.1422], ["Co", "1a", 0, 0, 0], ["Au", "1d", 0.5, 0.5, 0.5]], "relaxed_in": "r²SCAN", "starting_structure": "a guess, made by putting other elements into a structure that a learned potential had relaxed, and scaling its cell"}, "values": {"anisotropy_constant_MJ_per_m3": -1.2, "anisotropy_energy_meV_per_magnetic_atom": -0.85, "easy_plane_at_right_angles_to": "c", "direction_is_clear_of_the_k_point_error": true, "orbital_moments_μB": {"spins along c": {"Hf1": -0.009, "Hf2": -0.014, "Co": 0.062}, "spins along a": {"Hf1": -0.004, "Hf2": -0.013, "Co": 0.069}}}, "ground_state": {"method": "r²SCAN", "program": "dft", "energy_above_hull_meV_per_atom": 24, "magnetic_order": "antiferromagnetic", "kind_of_order_is_decided_in_this_method": false}, "notes_on_the_results": {"notes": ["In the calculated order, spins are parallel out to 10.09 Å, and opposed in all of the Co–Co pairs at 11.23 Å and in none at 11.50 Å. The real crystal's pattern can be another.", "Spin–orbit coupling is added to the collinear state by second variation. In r²SCAN the spin moments within atomic spheres are Hf1 ±0.05, Hf2 ±0.08, Co ±1.41 μB.", "The spins lie in the plane at right angles to c. Along c they cost 0.85 meV per magnetic atom more, so K = −1.20 MJ/m³, to within about 0.13 from the k-points and how they are summed.", "In meV per magnetic atom, the energy along a less that along c is made of −0.90 from spin–orbit coupling in second variation with smearing, +0.05 from removing the smearing and −0.01 from the dipolar fields between the atoms (without a sample's shape). Half the change in each element's spin–orbit energy is Hf −0.70, Co +0.02, Au −0.14. That splits what two elements cause together equally between them, and would add up to the first part if second order were exact.", "Orbital moments are means over a site's atoms, projected on orthogonalised (Löwdin) atomic orbitals, in second variation, and positive where parallel to the atom's spin.", "The dipolar part is summed over the spin density of the run without spin–orbit coupling. It leaves out each atom's field on itself, taking an atom to be all the points that lie nearest to it.", "In its projected form, r²SCAN sees the spin density only along the direction that is being tested, so a tilt of the spins away from that direction has no exchange field.", "The finest k-mesh has 4,374 points. The directions' energies are summed on it by tetrahedra, which have no smearing but converge more slowly with the k-mesh. The density, the spin and orbital moments and the elements' shares have a Gaussian smearing of 0.1 eV. The PAW data and the cutoff, of 561 eV, are the defaults of the DFT code.", "The remaining notes are on the crystal's structure and ground state.", "The magnetic order is undecided, since the lowest states are too close to rank with confidence."]}, "run_times": {"this_property": ["r²SCAN single point (12 atoms, 162 k-points, spin-polarised): 50 s on 8 vCPUs (Intel Xeon).", "NumPy and SciPy, dipolar sum over the spin density: 10 s on 8 vCPUs (Intel Xeon).", "r²SCAN single point with force-theorem magnetic anisotropy, continued from the converged state, 3 runs (12 atoms, 162 k-points, spin-polarised): from 2.3 min to 17 min (4,374-point k-mesh for the non-self-consistent bands) on 8 vCPUs (Intel Xeon), summing to 27 min.", "Together these used 3.8 vCPU-hours."]}}